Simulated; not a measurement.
{"reaction": "[RuO(OH)₄] + H₂O₂ ⇌ [RuO(O₂)(OH)₂(H₂O)] + H₂O", "what": "Exchange of hydroxide, oxide or water for H₂O₂, to give Ru(VI) with 1 × peroxide, at a net charge of 0", "ligand": {"name": "peroxide", "as_a_neutral_molecule": "H₂O₂", "SMILES_without_its_movable_protons,_and_with_its_donors_numbered": "[O-:1][O-:2]"}, "about": "An equilibrium in water at 25 °C and infinite dilution, of the sort that decides what wet etches, cleans and polishes dissolve and keep in solution. A complex here has one central atom, and is given in its lowest form found, with whatever number of bound waters that has. Ions and ligands are crossed to fill series, so many of these species would really precipitate, polymerise or react further, or form too slowly to be seen, and none of that is considered.", "series": ["Exchange of hydroxide, oxide or water for H₂O₂, to give M(VI) with 1 × peroxide, at a net charge of 0", "Exchange of hydroxide, oxide or water for L, with a charge of 0, to give Ru(VI) with 1 × L, at a net charge of 0", "Exchange of hydroxide, oxide or water for H₂O₂, to give Ru(VI) with n × peroxide, at a net charge of 0", "Exchange of hydroxide, oxide or water for H₂O₂, to give Ru(VI) with 1 × peroxide, at a net charge of q"], "method": {"solvent": "There are two models of the water, both inside a continuum. The fuller one gives each solute 12 explicit outer waters, beyond any that are bound to its centre. The other has no outer waters. The continuum has no hydrogen bonds, and hydrates small or highly charged ions too weakly, so without outer waters a reaction that neutralises charge is often too favourable by many powers of ten.", "structures": "The learned potential OrbMol-v2, with a cheap continuum and corrections from DFT, searched the number of bound waters, the donors, the protons' places, the shape and the conformation. The lowest forms were then relaxed in B3LYP-D4 by PySCF, in C-PCM water with SMD's radii, with def2-SVP on H to F, def2-TZVP on heavier atoms (less the main groups' f functions), and diffuse functions on N, chalcogens and halogens. They were ranked by their free energy in ωB97M-V, the main method, less 8 kJ/mol for each bound water, which is our estimate of its gain from outer waters. The lowest was given outer waters, as were any close second and any likely form with one or two more bound waters, which may last only among outer ones. The lowest of those was then taken, by that method and the potential's vibrations, or by DFT's own where those were in doubt. It's used in every method. The model with no outer waters uses the form from which that cluster was begun, which needn't be its own lowest. Except under its clusters, a species is described below as it is with no outer waters.", "outer_waters": "The learned potential searched about 250 arrangements of the outer waters on that form, and B3LYP-D4 relaxed the whole of the likeliest cluster in which the solute keeps its protons and ligands. Its vibrations are from one-sided differences of DFT's forces, less the potential's estimate of their anharmonic error. A solute X has the chemical potential of X(H₂O)₁₂, less that of (H₂O)₁₂ at a twelfth of the liquid's concentration. One minimum so stands for the liquid's many arrangements. Bound waters may come off as it relaxes, which leaves more than 12 outer ones, and those further ones are subtracted at water's own chemical potential. The solute's conformation isn't searched again among the waters, so it may keep an inner hydrogen bond that they would really open. A free ligand, or an ion with only water's ligands, usually has the mean of two or three independent searches. Any CCSD(T) value with outer waters is ωB97M-V's, plus what CCSD(T) changes in the reaction without them, in which each proton is for this counted as H₃O⁺ less H₂O. There is none if a species has another form among the waters.", "free_energies": "All methods share the terms for nuclear motion: a rigid rotor with B3LYP-D4's unscaled harmonic vibrations, from differences of its forces, with Grimme's free-rotor entropy for modes under about 100 cm⁻¹. Small imaginary wavenumbers, which waters' nearly free turns often give, count as real. The terms include the spin's multiplicity and the symmetry number, which for a complex and its clusters is that of its donors on the nearest ideal polyhedron, halved if it's chiral and its ligand isn't. A linear complex has the whole molecule's, if that is larger. Other forms, conformers and orbital degeneracy aren't counted. Solutes are at 1 mol/L, and water is the pure liquid.", "stand_ins": "So it searched again, with a closed-shell element standing in for the centre, for the outer waters of [RuO(OH)₄], and for the outer waters of [RuO(O₂)(OH)₂(H₂O)]. DFT relaxed both results with the real element, and the second was taken if it was clearly lower or a new form.", "energies": "Final energies are single points by PySCF, in the def2-TZVPD basis with density fitting, in SMD's continuum of water at 25 °C, with SMD18's radii for Br and I and at least 2 Å for each metal. Elements past Kr have def2's scalar-relativistic core potentials, and there is no other relativity, no spin–orbit coupling and no counterpoise correction. The second continuum is C-PCM, with 1.2 times the van der Waals radii (1.32 Å for H, and at least 2.4 Å for metals) and no surface tensions. The values in a vacuum are on the same structures. There most ions with two or more negative charges don't bind their last electrons, which only the basis holds in. Open shells are unrestricted. Several fillings of the centre's open shell were tried where its levels lie close.", "water": "With outer waters, a water molecule's chemical potential is the step from (H₂O)₁₂ to (H₂O)₁₃, by the means of about 16 searches of each. Without them, it's that of one molecule in the continuum, at 55.34 mol/L.", "properties": "Charges, spins and Wiberg's bond orders are of ωB97M-V's orbitals in SMD, in intrinsic atomic orbitals that are built on the free atoms' Hartree–Fock orbitals. The frontier levels are that calculation's too, where the lowest empty one is often a diffuse state, and the dipole is about the centre of mass.", "tests": "Of 464 species that were searched again with twice the starts, 13 came out over 14 kJ/mol lower with outer waters, which is 2.5 powers of ten in a constant, and 13 as much higher. The largest fall was 25 kJ/mol. Of 925 searches of outer waters on ions that had several, 1 ended over 25 kJ/mol above their middle one, or the lower of two. Such a stray is left out, but wouldn't be noticed in a complex with a ligand, which nearly always has only one. In 189 reactions with no outer waters, ωB97M-V/def2-QZVPPD was 2.9 kJ/mol from the main method on average (4.2% of their free energies' mean size). In 189 reactions with no outer waters, ωB97M-V by Psi4 was 0.9 kJ/mol from the main method on average (1.3% of their free energies' mean size).", "runs": "The runs below include those on rival forms, whose warnings needn't apply to the forms that are used."}, "doubts": ["Some of these results are doubtful; see the notes after them."], "results": [{"model": "with 12 outer waters", "equation": "[RuO(OH)₄] + H₂O₂ ⇌ [RuO(O₂)(OH)₂(H₂O)] + H₂O", "known_error": "We found too few measured constants of this sort to check it. As a rough guide, this is the check of our binding constants. Against 553 binding constants that were measured, or follow from measured constants, ωB97M-V's values with 12 outer waters were 2.5 powers of ten off on average (50% of their mean size), with a mean error of +1.8.", "scatter": "Independent searches of one solute's outer waters scatter by about 6 kJ/mol, which here is a standard deviation of about 1.3 in the value.", "log₁₀ K of exchange": {"ωB97M-V": 11.1, "PBE0-D3(BJ)": 11.2, "r²SCAN-D4": 4.5}, "agreement": "The 3 methods agree in sign, and span 6.7, or 60% of ωB97M-V's value. They share the structures and the model of the water, whose errors aren't in that spread."}, {"model": "with no outer waters", "equation": "[RuO(OH)₄] + H₂O₂ ⇌ [RuO(O₂)(OH)₂(H₂O)] + H₂O", "known_error": "We found too few measured constants of this sort to check it. As a rough guide, this is the check of our binding constants. Against 553 binding constants that were measured, or follow from measured constants, ωB97M-V's values with no outer waters were 9.3 powers of ten off on average (185% of their mean size), with a mean error of +9.3.", "log₁₀ K of exchange": {"ωB97M-V": 5.0, "PBE0-D3(BJ)": 3.9, "r²SCAN-D4": -1.0, "LC-ωPBE-D3(BJ)": 7.2}, "agreement": "The 4 methods differ in sign, and span 8.2, or 164% of ωB97M-V's value. They share the structures and the model of the water, whose errors aren't in that spread.", "in_another_continuum": {"ωB97M-V in C-PCM": 3.2}}], "free_energy's_parts_kJ_per_mol": {"ωB97M-V energy in a vacuum": 75.7, "ωB97M-V SMD solvation": -100.3, "B3LYP-D4 nuclear motion, with spin and symmetry": -4.1, "total with no outer waters": -28.7, "ωB97M-V change to the model with outer waters": -34.5, "total with 12 outer waters": -63.2}, "species": [{"species": "[RuO(OH)₄]", "spin": "singlet", "spins_tried": ["triplet", "singlet"], "coordination_number": 5, "shape": "distorted square pyramidal", "bonds_to_the_centre": [{"donor": "O", "B3LYP-D4_lengths_Å": [1.636], "ωB97M-V_bond_orders": [1.68]}, {"donor": "OH", "B3LYP-D4_lengths_Å": [1.892, 1.893, 1.893, 1.893], "ωB97M-V_bond_orders": [0.7, 0.7, 0.7, 0.7]}], "ωB97M-V_charges_e": {"Ru": 1.88, "OH, on average": -0.37, "O": -0.41}, "most_positive_proton": {"on": "O", "ωB97M-V_charge_e": 0.408, "B3LYP-D4_bond_length_Å": 0.976}, "ωB97M-V_levels_eV": {"highest filled": -11.274, "lowest empty": -1.442}, "ωB97M-V_dipole_D": 0.6, "ωB97M-V_SMD_solvation_energy_kJ_per_mol": -49.8, "B3LYP-D4_zero_point_energy_kJ_per_mol": 158.2, "symmetry_number": 4, "searched": {"relaxations by the learned potential": 660, "constitutions ranked by DFT": 39, "forms that DFT began to relax": 20}, "other_forms": [{"form": "[RuO₂(OH)₂(H₂O)]", "spin": "triplet", "shape": "trigonal bipyramidal", "donors": {"O": 2, "OH": 2, "H₂O": 1}, "free_energy_above_it_with_no_outer_waters_kJ_per_mol": {"ωB97M-V": 28.6, "PBE0-D3(BJ)": 22.5, "r²SCAN-D4": 25.8, "LC-ωPBE-D3(BJ)": 19.2}}], "forms_compared_with_outer_waters": {"about": "Each is from its own search, and as DFT left it. Their free energies are by ωB97M-V and the learned potential's vibrations, and are unsure by about 10 kJ/mol. ", "forms": [{"form": "[RuO(OH)₄]", "spin": "singlet", "shape": "square pyramidal", "donors": {"OH": 4, "O": 1}, "free_energy_kJ_per_mol": 0}, {"form": "[RuO₂(OH)₂(H₂O)]", "spin": "triplet", "shape": "trigonal bipyramidal", "donors": {"O": 2, "OH": 2, "H₂O": 1}, "free_energy_kJ_per_mol": 9}]}, "its_clusters_with_outer_waters": [{"hydrogen_bonds_given_to_the_outer_waters": 3, "hydrogen_bonds_taken_from_them": 4, "ωB97M-V_charge_on_them_e": 0.06, "B3LYP-D4_bonds_to_the_centre_Å": {"O": [1.637], "OH": [1.889, 1.89, 1.891, 1.909]}, "ωB97M-V_chemical_potential_less_that_with_no_outer_waters_kJ_per_mol": 18.0}, {"hydrogen_bonds_given_to_the_outer_waters": 4, "hydrogen_bonds_taken_from_them": 5, "ωB97M-V_charge_on_them_e": 0.05, "B3LYP-D4_bonds_to_the_centre_Å": {"O": [1.636], "OH": [1.89, 1.891, 1.895, 1.902]}, "ωB97M-V_chemical_potential_less_that_with_no_outer_waters_kJ_per_mol": 11.6}, {"hydrogen_bonds_given_to_the_outer_waters": 3, "hydrogen_bonds_taken_from_them": 5, "ωB97M-V_charge_on_them_e": 0.02, "B3LYP-D4_bonds_to_the_centre_Å": {"O": [1.636], "OH": [1.887, 1.889, 1.899, 1.905]}, "ωB97M-V_chemical_potential_less_that_with_no_outer_waters_kJ_per_mol": 22.0}]}, {"species": "H₂O₂", "spin": "singlet", "the_ligands'_movable_protons_are_on": {"O": 2}, "most_positive_proton": {"on": "O", "ωB97M-V_charge_e": 0.427, "B3LYP-D4_bond_length_Å": 0.975}, "ωB97M-V_most_negative_donor's_charge_e": -0.43, "ωB97M-V_levels_eV": {"highest filled": -11.226, "lowest empty": 1.436}, "ωB97M-V_dipole_D": 2.77, "ωB97M-V_SMD_solvation_energy_kJ_per_mol": -37.8, "B3LYP-D4_zero_point_energy_kJ_per_mol": 68.7, "symmetry_number": 2, "searched": {"relaxations by the learned potential": 88, "constitutions ranked by DFT": 1, "forms that DFT began to relax": 1}, "its_clusters_with_outer_waters": [{"hydrogen_bonds_given_to_the_outer_waters": 2, "hydrogen_bonds_taken_from_them": 3, "ωB97M-V_charge_on_them_e": 0.06, "ωB97M-V_chemical_potential_less_that_with_no_outer_waters_kJ_per_mol": 17.4}, {"hydrogen_bonds_given_to_the_outer_waters": 2, "hydrogen_bonds_taken_from_them": 3, "ωB97M-V_charge_on_them_e": 0.05, "ωB97M-V_chemical_potential_less_that_with_no_outer_waters_kJ_per_mol": 14.0}, {"hydrogen_bonds_given_to_the_outer_waters": 2, "hydrogen_bonds_taken_from_them": 3, "ωB97M-V_charge_on_them_e": 0.04, "ωB97M-V_chemical_potential_less_that_with_no_outer_waters_kJ_per_mol": 11.1}]}, {"species": "[RuO(O₂)(OH)₂(H₂O)]", "spin": "triplet", "spins_tried": ["triplet", "singlet"], "ωB97M-V_⟨S²⟩": 2.011, "coordination_number": 5, "shape": "trigonal bipyramidal", "opposite_each_other": ["H₂O and O of O₂"], "bonds_to_the_centre": [{"donor": "O of O₂", "B3LYP-D4_lengths_Å": [2.017], "ωB97M-V_bond_orders": [0.5]}, {"donor": "O", "B3LYP-D4_lengths_Å": [1.688], "ωB97M-V_bond_orders": [1.64]}, {"donor": "OH", "B3LYP-D4_lengths_Å": [1.871, 1.872], "ωB97M-V_bond_orders": [0.74, 0.74]}, {"donor": "H₂O", "B3LYP-D4_lengths_Å": [2.166], "ωB97M-V_bond_orders": [0.24]}], "ωB97M-V_charges_e": {"Ru": 1.65, "O₂": -0.56, "H₂O": 0.19, "O": -0.52, "OH, on average": -0.38}, "ωB97M-V_spin_on_the_centre": 0.52, "most_positive_proton": {"on": "O", "ωB97M-V_charge_e": 0.448, "B3LYP-D4_bond_length_Å": 0.974}, "ωB97M-V_levels_eV": {"highest filled": -9.227, "lowest empty": -1.461}, "ωB97M-V_dipole_D": 14.56, "ωB97M-V_SMD_solvation_energy_kJ_per_mol": -157.1, "B3LYP-D4_zero_point_energy_kJ_per_mol": 162.7, "symmetry_number": 1, "searched": {"relaxations by the learned potential": 264, "constitutions ranked by DFT": 47, "forms that DFT began to relax": 12}, "other_forms": [{"form": "[RuO(HO₂)(OH)₃]", "spin": "singlet", "shape": "trigonal bipyramidal", "donors": {"O of HO₂": 1, "OH": 3, "O": 1}, "the_ligands'_movable_protons_are_on": {"O": 1}, "free_energy_above_it_with_no_outer_waters_kJ_per_mol": {"ωB97M-V": 17.4, "PBE0-D3(BJ)": 2.7, "r²SCAN-D4": -37.5, "LC-ωPBE-D3(BJ)": 30.7}}], "B3LYP-D4_harmonic_wavenumbers_cm⁻¹": "74 80 135 162 198 199 221 226 274 310 362 524 540 560 587 655 667 747 931 1006 1017 1228 1596 3694 3700 3714 3787", "B3LYP-D4_atoms_Å": "Ru 0.000 0.000 0.000; O -1.352 -1.210 0.881; O -1.982 -0.706 1.893; O 1.395 1.193 -1.150; O 1.011 0.081 1.350; O -1.344 1.281 -0.230; O 0.212 -1.396 -1.228; H 1.568 2.063 -0.749; H -1.021 2.059 -0.724; H 1.098 1.378 -2.059; H 0.862 -1.184 -1.924", "forms_compared_with_outer_waters": {"about": "Each is from its own search, and as DFT left it. Their free energies are by ωB97M-V and the learned potential's vibrations, and are unsure by about 10 kJ/mol. ", "forms": [{"form": "[RuO(O₂)(OH)₂(H₂O)]", "spin": "triplet", "shape": "trigonal bipyramidal", "donors": {"O of O₂": 1, "H₂O": 1, "O": 1, "OH": 2}, "free_energy_kJ_per_mol": 0}, {"form": "[RuO(O₂)(OH)₂(H₂O)₂]", "spin": "triplet", "shape": "octahedral", "donors": {"O of O₂": 1, "H₂O": 2, "O": 1, "OH": 2}, "free_energy_kJ_per_mol": 67}]}, "its_clusters_with_outer_waters": [{"hydrogen_bonds_given_to_the_outer_waters": 4, "hydrogen_bonds_taken_from_them": 2, "ωB97M-V_charge_on_them_e": 0.26, "B3LYP-D4_bonds_to_the_centre_Å": {"O of O₂": [2.037], "O": [1.692], "OH": [1.867, 1.869], "H₂O": [2.114]}, "ωB97M-V_chemical_potential_less_that_with_no_outer_waters_kJ_per_mol": -12.2}], "the_first_cluster's_B3LYP-D4_atoms_Å": "Ru 0.000 0.000 0.000; O -1.495 -1.082 0.863; O -2.006 -0.572 1.944; O 1.527 1.024 -1.043; O 1.031 -0.202 1.326; O -1.176 1.448 -0.075; O -0.078 -1.283 -1.357; H 1.950 1.737 -0.476; H -0.842 2.256 -0.562; H 1.242 1.460 -1.901; H 0.607 -1.176 -2.081; O -3.667 0.503 -1.019; H -3.397 -0.398 -1.314; H -2.850 0.873 -0.618; O 2.673 2.828 0.503; H 3.528 3.108 0.141; H 2.113 3.648 0.516; O -2.928 4.436 -2.523; H -3.577 4.766 -1.884; H -3.275 3.555 -2.811; O 1.780 -1.190 -3.302; H 1.367 -0.958 -4.167; H 2.344 -0.431 -3.088; O 0.499 -0.367 -5.618; H -0.317 -0.072 -5.150; H 0.213 -0.956 -6.332; O -2.740 -2.002 -1.872; H -2.827 -2.105 -2.832; H -1.779 -1.866 -1.718; O -1.357 0.542 -3.840; H -1.323 -0.046 -3.068; H -2.216 1.025 -3.762; O -0.546 3.717 -1.396; H -0.031 3.362 -2.155; H -1.405 4.032 -1.777; O -3.662 1.906 -3.293; H -4.471 1.770 -3.809; H -3.781 1.387 -2.446; O 0.724 2.204 -3.265; H 1.343 2.170 -4.032; H -0.044 1.636 -3.526; O 2.206 1.811 -5.562; H 1.671 1.000 -5.727; H 3.110 1.492 -5.424; O 0.956 4.933 0.489; H 1.328 5.764 0.158; H 0.372 4.597 -0.238"}], "notes_on_the_results": {"doubts": ["[RuO(OH)₄]: In a cluster with outer waters: It has an imaginary wavenumber of 113i cm⁻¹, which was counted as real, so it may not be a minimum.", "[RuO(O₂)(OH)₂(H₂O)]: Its O₂ has a spin population of 1.0 in ωB97M-V, and so is largely a radical. The centre's oxidation state is only formal.", "[RuO(O₂)(OH)₂(H₂O)]: In a cluster with outer waters: Its O₂ has a spin population of 1.0 in ωB97M-V, and so is largely a radical. The centre's oxidation state is only formal."]}, "run_times": ["a search by a learned potential (OrbMol-v2, with a cheap continuum), with single points by B3LYP-D4 in C-PCM water in PySCF, 4 runs (3 to 13 atoms): 18 to 160 s each on 8 vCPUs (AMD EPYC, Intel Xeon).", "relaxation of the likeliest forms by B3LYP-D4 in C-PCM water, in PySCF, 6 runs (10 to 14 atoms): 38 to 886 s each on 8 vCPUs (AMD EPYC, Intel Xeon).", "a search by a learned potential (OrbMol-v2, with a cheap continuum), with single points and forces by B3LYP-D4 in C-PCM water in PySCF, 5 runs (13 to 14 atoms): 103 to 1,074 s each on 8 vCPUs (AMD EPYC, Intel Xeon).", "relaxation of the likeliest forms by B3LYP-D4 in C-PCM water, in PySCF, 3 runs (3 to 10 atoms): 17 to 259 s each on 4 vCPUs (AMD EPYC, Intel Xeon).", "vibrations by B3LYP-D4 in C-PCM water, in PySCF, 5 runs (3 to 11 atoms): 5 to 292 s each on 4 vCPUs (AMD EPYC).", "def2-TZVPD single points in PySCF, in four functionals in SMD water, and in ωB97M-V also in C-PCM and a vacuum, 11 runs (3 to 14 atoms): 11 to 640 s each on 4 vCPUs (AMD EPYC, Intel Xeon).", "a search for forms with more bound waters by a learned potential (OrbMol-v2, with a cheap continuum), with single points by B3LYP-D4 in C-PCM water in PySCF, 2 runs (13 to 14 atoms): 35 to 62 s each on 8 vCPUs (AMD EPYC, Intel Xeon).", "a search of outer waters by a learned potential (OrbMol-v2, with a cheap continuum), 11 runs (40 to 50 atoms): 585 to 1,136 s each on 32 vCPUs (AMD EPYC, Intel Xeon).", "relaxation with outer waters by B3LYP-D4 in C-PCM water, in PySCF, 19 runs (40 to 50 atoms): 251 to 1,862 s each on 16 vCPUs (AMD EPYC, Intel Xeon).", "a search of outer waters by a learned potential (OrbMol-v2, with a cheap continuum), with a closed-shell stand-in for the centre, 8 runs (46 to 50 atoms): 616 to 1,390 s each on 32 vCPUs (AMD EPYC, Intel Xeon).", "def2-TZVPD single points in PySCF, in three functionals in SMD water, 8 runs (46 to 50 atoms): 940 to 2,448 s each on 16 vCPUs (AMD EPYC, Intel Xeon).", "vibrations with outer waters by B3LYP-D4 in C-PCM water, in PySCF, 11 runs (40 to 47 atoms): 796 to 2,161 s each on 32 vCPUs (AMD EPYC, Intel Xeon).", "def2-TZVPD single points in PySCF, in three functionals in SMD water, 3 runs (40 atoms): 822 to 1,223 s each on 8 vCPUs (AMD EPYC).", "vibrations by B3LYP-D4 in C-PCM water, in PySCF (11 atoms): 106 s on 16 vCPUs (AMD EPYC)."]}